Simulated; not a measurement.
{"material": "amorphous Si₀.₈Al₀.₂O₁.₉ on InGaAs₂", "family": "amorphous insulators on silicon, germanium and other cubic channels", "design": {"channel": "InGaAs2", "host": "Si", "guest": "Al", "share": 0.2, "nitrogen": 0}, "what": "one periodic stack of amorphous Si₀.₈Al₀.₂O₁.₉ and InGaAs₂(001), with two interfaces", "formula": "Al12Ga24In24As40O126Si48", "method": "A stack is periodic, with two abrupt interfaces on InGaAs₂(001), and has no native oxide, interlayer, hydrogen or fixed charge. Both of the channel's faces end in Ga and In. The insulator has just enough extra anions to take the electrons of the faces' cut bonds. The channel is an unstrained, ordered cell of eight atoms, and not a random alloy. The insulator was melted and quenched between the faces by the learned potential PET-MAD, with every mass set to 25 u, under restraints that keep the channel whole, its back bonds free of anions, the anions apart and the film unpolarised. Then r²SCAN relaxed it for up to about eight steps at one k-point, with the channel's inner planes held, and lined up the two sides by the potentials at their atoms. The insulator's edges are medians over 6 cells of the glass alone, which PET-MAD quenched and r²SCAN relaxed. They are from PBE0 with 1/ε∞ of exact exchange, in one snapshot of PET-MAD's zero-point and 300 K vibrations. The channel's edges are HSE06's at r²SCAN's lattice, with the valence edge raised as spin–orbit coupling raises r²SCAN's. The code is our DFT code, but for the channel's lattice and spin–orbit shift and the glass's ε∞, which are VASP's.", "check_against_measurements": {"summary": "This method failed its check, against internal photoemission from one group on 12 channels and photoemission from seven groups on silicon. Between channels, a change in the insulator's conduction edge over the channel's valence edge was 0.68 eV off (root mean square), where 0.5 was allowed and predicting no change gives 0.70. A change of insulator was 0.69 eV off for electrons, against 0.64, and 0.87 for holes, against 0.92. Without silica, both were about twice as far off as predicting no change. Against internal photoemission, the conduction edges of insulators other than silica lay 0.5 eV too low on silicon, on average, and 0.5 eV too high on germanium. Barriers for holes were 0.7 eV too high on average, and Al₂O₃'s and HfO₂'s on silicon 0.9 to 2.3 eV too high. Nine of the alloy channels weren't compared, SiGe among them. The channel's gap, which the barrier for electrons subtracts, is unchecked, as are the density, the permittivity and the bonds.", "properties": {}}, "caveats": ["The potential feels no long-range field, and it sets where the ions near the interface end up, and so the interface's dipole. Melting eight pairs again in r²SCAN moved their mean barriers by up to 0.7 eV, and the standard errors leave that out.", "A stack has a gap if r²SCAN gives it over 0.3 eV at its one k-point. The others are averaged in, and the mean is unsound if they are the majority.", "By our own rule, a cell is partly crystallised if its cations' strongest Bragg peak is over half a perfect crystal's. Glassy ones have 0.15 to 0.4 of it, and some lie between.", "The hybrid's gaps of these glasses can miss those of real films by about 2 eV either way. Silica's is 9.9 eV against a measured 8.9 (Afanas'ev and Stesmans, 2000)."], "this_stack": {"electron_barrier_ev": 4.455, "hole_barrier_ev": 4.001, "r2scan_gap_at_one_k_point_ev": 1.082}, "mean_of_all_stacks": {"electron_barrier_ev": 4.375, "hole_barrier_ev": 4.082, "percent_with_a_gap": 100.0}, "partly_crystallised": false, "strongest_bragg_peak_of_the_cations": 0.217, "mean_atom_of_the_channel_faces": {"bonds_to_insulator_anions": 2.188, "bonds_to_insulator_cations": 0.188, "bonds_along_the_face": 0.125, "share_with_under_four_bonds": 0.062}, "largest_force_left_ev_angstrom": 0.189, "quench_ps": 13.8, "structure_from_learned_potential": {"lattice_angstrom": [[11.782, 0.0, 0.0], [0.0, 11.782, 0.0], [0.0, 0.0, 34.996]], "sites_fractional": [["Ga", 0.0343, 0.0003, 0.4164], ["In", 0.2189, 0.2357, 0.4267], ["Ga", 0.0177, 0.5318, 0.4237], ["In", 0.2913, 0.7548, 0.4259], ["Ga", 0.489, 0.9991, 0.4162], ["In", 0.735, 0.2144, 0.4277], ["Ga", 0.5271, 0.4878, 0.4192], ["In", 0.7449, 0.7465, 0.4245], ["As", 0.1173, 0.3845, 0.3822], ["As", 0.3722, 0.1355, 0.3802], ["As", 0.1495, 0.8735, 0.3769], ["As", 0.4089, 0.6252, 0.3796], ["As", 0.633, 0.3584, 0.3788], ["As", 0.8955, 0.1259, 0.3831], ["As", 0.6222, 0.8819, 0.3775], ["As", 0.8847, 0.6324, 0.3793], ["Ga", 0.0024, 0.2593, 0.3388], ["In", 0.2596, 0.0096, 0.3341], ["Ga", 0.0071, 0.756, 0.3378], ["In", 0.2586, 0.5046, 0.339], ["Ga", 0.4999, 0.2506, 0.3377], ["In", 0.7575, 0.006, 0.337], ["Ga", 0.5073, 0.7572, 0.3364], ["In", 0.7537, 0.501, 0.3372], ["As", 0.1151, 0.125, 0.2946], ["As", 0.385, 0.375, 0.2946], ["As", 0.1151, 0.625, 0.2946], ["As", 0.385, 0.875, 0.2946], ["As", 0.6151, 0.125, 0.2946], ["As", 0.885, 0.375, 0.2946], ["As", 0.6151, 0.625, 0.2946], ["As", 0.885, 0.875, 0.2946], ["Ga", 0.0, 0.0, 0.2525], ["In", 0.25, 0.25, 0.2525], ["Ga", 0.0, 0.5, 0.2525], ["In", 0.25, 0.75, 0.2525], ["Ga", 0.5, 0.0, 0.2525], ["In", 0.75, 0.25, 0.2525], ["Ga", 0.5, 0.5, 0.2525], ["In", 0.75, 0.75, 0.2525], ["As", 0.1151, 0.375, 0.2104], ["As", 0.385, 0.125, 0.2104], ["As", 0.1151, 0.875, 0.2104], ["As", 0.385, 0.625, 0.2104], ["As", 0.6151, 0.375, 0.2104], ["As", 0.885, 0.125, 0.2104], ["As", 0.6151, 0.875, 0.2104], ["As", 0.885, 0.625, 0.2104], ["Ga", 0.0, 0.25, 0.1683], ["In", 0.25, 0.0, 0.1683], ["Ga", 0.0, 0.75, 0.1683], ["In", 0.25, 0.5, 0.1683], ["Ga", 0.5, 0.25, 0.1683], ["In", 0.75, 0.0, 0.1683], ["Ga", 0.5, 0.75, 0.1683], ["In", 0.75, 0.5, 0.1683], ["As", 0.1151, 0.125, 0.1262], ["As", 0.385, 0.375, 0.1262], ["As", 0.1151, 0.625, 0.1262], ["As", 0.385, 0.875, 0.1262], ["As", 0.6151, 0.125, 0.1262], ["As", 0.885, 0.375, 0.1262], ["As", 0.6151, 0.625, 0.1262], ["As", 0.885, 0.875, 0.1262], ["Ga", 0.0024, 0.9977, 0.0885], ["In", 0.2555, 0.2492, 0.0827], ["Ga", 0.997, 0.5003, 0.0877], ["In", 0.2561, 0.7465, 0.0843], ["Ga", 0.4974, 0.007, 0.0836], ["In", 0.7422, 0.2582, 0.0849], ["Ga", 0.4942, 0.4977, 0.0854], ["In", 0.7504, 0.7501, 0.0843], ["As", 0.1341, 0.4076, 0.0482], ["As", 0.3924, 0.1271, 0.037], ["As", 0.1146, 0.8804, 0.0459], ["As", 0.3955, 0.625, 0.0407], ["As", 0.6027, 0.3748, 0.0428], ["As", 0.8955, 0.1332, 0.0492], ["As", 0.6248, 0.8911, 0.0419], ["As", 0.8643, 0.6012, 0.0442], ["Ga", 0.0341, 0.2579, 0.0183], ["In", 0.249, 0.0001, 0.0004], ["Ga", 0.0055, 0.7244, 0.0208], ["In", 0.2275, 0.5645, 0.9923], ["Ga", 0.5012, 0.2682, 0.9865], ["In", 0.7737, 0.0161, 0.0035], ["Ga", 0.5423, 0.739, 0.0035], ["In", 0.7153, 0.489, 0.9911], ["O", 0.708, 0.3654, 0.7809], ["Si", 0.0635, 0.743, 0.7684], ["O", 0.7952, 0.549, 0.8139], ["O", 0.0695, 0.2064, 0.8497], ["O", 0.8974, 0.0996, 0.5754], ["O", 0.367, 0.3729, 0.9493], ["O", 0.9663, 0.5313, 0.6017], ["Al", 0.6489, 0.7651, 0.8574], ["O", 0.2934, 0.4164, 0.6343], ["O", 0.0411, 0.2883, 0.7197], ["Si", 0.0662, 0.1299, 0.496], ["O", 0.7814, 0.1338, 0.6345], ["Si", 0.5179, 0.0842, 0.911], ["Si", 0.8357, 0.5682, 0.6055], ["O", 0.9234, 0.9604, 0.8148], ["Si", 0.4811, 0.4275, 0.9269], ["Al", 0.499, 0.804, 0.4782], ["O", 0.4916, 0.363, 0.8877], ["Si", 0.5008, 0.6284, 0.7982], ["Si", 0.4051, 0.6023, 0.5148], ["O", 0.4972, 0.2294, 0.6672], ["O", 0.7881, 0.5441, 0.6516], ["Si", 0.194, 0.1205, 0.5774], ["Si", 0.2819, 0.1709, 0.7202], ["O", 0.8533, 0.1579, 0.8405], ["Si", 0.2771, 0.7254, 0.8229], ["O", 0.5368, 0.7128, 0.7635], ["O", 0.1483, 0.6937, 0.6585], ["O", 0.1656, 0.0123, 0.8761], ["O", 0.0463, 0.0603, 0.9345], ["O", 0.099, 0.6702, 0.7316], ["Al", 0.2378, 0.6923, 0.6181], ["O", 0.5051, 0.8528, 0.5268], ["O", 0.5755, 0.0274, 0.6778], ["O", 0.5615, 0.9033, 0.851], ["O", 0.7976, 0.1122, 0.9478], ["Si", 0.0186, 0.9904, 0.7822], ["O", 0.416, 0.8891, 0.4462], ["O", 0.0941, 0.3186, 0.6463], ["O", 0.3778, 0.0383, 0.6439], ["Si", 0.9818, 0.0069, 0.5934], ["O", 0.0137, 0.9048, 0.5653], ["O", 0.2883, 0.1656, 0.8369], ["O", 0.366, 0.643, 0.8015], ["Si", 0.1996, 0.5811, 0.8956], ["Si", 0.7812, 0.4131, 0.8182], ["O", 0.4863, 0.2847, 0.491], ["Si", 0.3499, 0.5142, 0.6612], ["O", 0.4865, 0.9236, 0.5898], ["O", 0.8017, 0.3587, 0.9712], ["Si", 0.7585, 0.3784, 0.5526], ["Si", 0.0355, 0.1501, 0.7193], ["O", 0.3648, 0.6702, 0.5525], ["O", 0.636, 0.5344, 0.4546], ["Al", 0.576, 0.2958, 0.8552], ["O", 0.6591, 0.6656, 0.6997], ["O", 0.6213, 1.0, 0.9236], ["Si", 0.6498, 0.5408, 0.5007], ["Si", 0.015, 0.7686, 0.4566], ["Si", 0.363, 0.9609, 0.6071], ["O", 0.0375, 0.8756, 0.758], ["Si", 0.57, 0.1755, 0.4863], ["Al", 0.5687, 0.9809, 0.5496], ["Si", 0.9414, 0.2557, 0.8532], ["O", 0.0929, 0.6813, 0.981], ["Al", 0.3855, 0.184, 0.8001], ["O", 0.4014, 0.4204, 0.4387], ["O", 0.0498, 0.5004, 0.6892], ["O", 0.0977, 0.067, 0.6064], ["Al", 0.416, 0.8864, 0.8703], ["Si", 0.6719, 0.9367, 0.6867], ["O", 0.8717, 0.733, 0.6805], ["O", 0.5742, 0.1385, 0.8683], ["O", 0.1606, 0.4279, 0.9649], ["Si", 0.4617, 0.0978, 0.6752], ["O", 0.2657, 0.2896, 0.479], ["O", 0.2346, 0.9489, 0.9464], ["Al", 0.0238, 0.7104, 0.9343], ["O", 0.8123, 0.5135, 0.7167], ["O", 0.6643, 0.419, 0.5214], ["O", 0.8995, 0.6955, 0.4678], ["O", 0.9575, 0.6892, 0.7917], ["Si", 0.5709, 0.3735, 0.7757], ["Si", 0.7872, 0.4276, 0.6806], ["O", 0.2405, 0.6503, 0.8599], ["O", 0.8811, 0.6996, 0.9488], ["O", 0.1304, 0.0367, 0.8037], ["O", 0.3109, 0.2297, 0.7602], ["O", 0.4788, 0.0663, 0.8036], ["O", 0.4333, 0.7533, 0.9684], ["Si", 0.7572, 0.0003, 0.9226], ["O", 0.565, 0.1122, 0.4434], ["O", 0.1467, 0.1299, 0.5345], ["O", 0.705, 0.0248, 0.8156], ["O", 0.1914, 0.2399, 0.926], ["O", 0.9917, 0.2515, 0.9663], ["O", 0.2343, 0.4466, 0.8937], ["O", 0.2787, 0.6339, 0.9328], ["O", 0.5414, 0.6026, 0.5196], ["O", 0.9702, 0.0923, 0.755], ["Si", 0.8266, 0.0267, 0.8372], ["Si", 0.2346, 0.3698, 0.9321], ["O", 0.5072, 0.2901, 0.809], ["Si", 0.1414, 0.6062, 0.6933], ["Si", 0.8647, 0.6943, 0.5136], ["O", 0.6377, 0.8726, 0.7257], ["O", 0.855, 0.8322, 0.5214], ["Si", 0.2284, 0.2992, 0.6404], ["O", 0.0666, 0.825, 0.4959], ["Al", 0.4238, 0.7962, 0.5658], ["Si", 0.0241, 0.3688, 0.6818], ["O", 0.1052, 0.6784, 0.4386], ["O", 0.3877, 0.6923, 0.4783], ["O", 0.2653, 0.5421, 0.6975], ["Si", 0.1294, 0.9583, 0.9167], ["Si", 0.5775, 0.0296, 0.831], ["O", 0.3244, 0.8474, 0.8351], ["O", 0.2431, 0.227, 0.6012], ["O", 0.1523, 0.6418, 0.582], ["Si", 0.766, 0.133, 0.5872], ["O", 0.7513, 0.4799, 0.5853], ["O", 0.1484, 0.1539, 0.9956], ["Si", 0.3787, 0.3654, 0.4804], ["O", 0.0203, 0.253, 0.4894], ["O", 0.7904, 0.0041, 0.6963], ["O", 0.4131, 0.0117, 0.8969], ["O", 0.6982, 0.8622, 0.6497], ["O", 0.9083, 0.3608, 0.8249], ["O", 0.891, 0.3486, 0.6705], ["O", 0.2978, 0.0307, 0.5745], ["O", 0.912, 0.2837, 0.897], ["O", 0.4669, 0.4572, 0.6777], ["O", 0.0898, 0.4607, 0.5396], ["O", 0.5013, 0.1698, 0.9459], ["O", 0.9722, 0.1155, 0.6795], ["O", 0.679, 0.6842, 0.9786], ["Si", 0.7564, 0.7517, 0.9446], ["Si", 0.1662, 0.1079, 0.8418], ["Si", 0.412, 0.6831, 0.9294], ["O", 0.4829, 0.5643, 0.9266], ["O", 0.3896, 0.0861, 0.714], ["O", 0.9645, 0.6456, 0.5393], ["O", 0.7529, 0.6209, 0.5158], ["Si", 0.7906, 0.6316, 0.6923], ["O", 0.1215, 0.0896, 0.4533], ["Al", 0.8594, 0.2618, 0.9415], ["O", 0.6699, 0.3634, 0.6787], ["Si", 0.8238, 0.6789, 0.8009], ["O", 0.7014, 0.3694, 0.8532], ["O", 0.1632, 0.1006, 0.7209], ["Si", 0.0987, 0.1741, 0.9518], ["O", 0.6866, 0.0303, 0.5741], ["O", 0.3622, 0.6244, 0.6351], ["O", 0.9128, 0.9498, 0.6322], ["O", 0.5343, 0.0857, 0.5183], ["O", 0.5285, 0.4993, 0.7851], ["O", 0.7257, 0.2576, 0.5738], ["O", 0.9558, 0.8735, 0.4341], ["Si", 0.861, 0.0589, 0.662], ["O", 0.7622, 0.7107, 0.7603], ["O", 0.3616, 0.4738, 0.5099], ["O", 0.8123, 0.9802, 0.8817], ["O", 0.5726, 0.3933, 0.96], ["O", 0.7833, 0.8953, 0.9547], ["O", 0.5659, 0.6611, 0.8367], ["O", 0.3119, 0.8297, 0.6045], ["Si", 0.9754, 0.9007, 0.5206], ["O", 0.819, 0.7036, 0.603], ["O", 0.2738, 0.2474, 0.6811], ["O", 0.4386, 0.7636, 0.8952], ["O", 0.9726, 0.4707, 0.4663], ["Si", 0.6448, 0.7418, 0.7384], ["Al", 0.9985, 0.391, 0.507], ["Si", 0.0521, 0.5662, 0.5652], ["O", 0.6892, 0.7545, 0.9058], ["O", 0.1674, 0.7436, 0.7975], ["Si", 0.5366, 0.3449, 0.6887], ["O", 0.6376, 0.7853, 0.466], ["O", 0.8807, 0.3719, 0.5357], ["O", 0.0708, 0.6001, 0.9066], ["O", 0.7027, 0.2154, 0.4844], ["O", 0.777, 0.7653, 0.8328], ["Al", 0.8296, 0.8064, 0.6382], ["O", 0.0578, 0.8431, 0.9168], ["O", 0.9729, 0.0279, 0.5033], ["O", 0.5321, 0.326, 0.7348]]}, "structure_after_r2scan": {"lattice_angstrom": [[11.782, 0.0, 0.0], [0.0, 11.782, 0.0], [0.0, 0.0, 34.996]], "sites_fractional": [["Ga", 0.0266, 0.9976, 0.4147], ["In", 0.2106, 0.2322, 0.4255], ["Ga", 0.014, 0.5323, 0.4215], ["In", 0.2846, 0.7551, 0.4245], ["Ga", 0.4866, 0.9974, 0.4142], ["In", 0.7324, 0.2159, 0.4273], ["Ga", 0.5175, 0.4867, 0.4173], ["In", 0.7448, 0.7524, 0.4229], ["As", 0.1138, 0.3835, 0.3811], ["As", 0.3695, 0.1361, 0.3801], ["As", 0.1451, 0.8723, 0.3761], ["As", 0.4044, 0.6274, 0.3783], ["As", 0.6282, 0.3568, 0.3784], ["As", 0.8924, 0.1287, 0.3826], ["As", 0.6206, 0.882, 0.3759], ["As", 0.8804, 0.6327, 0.3779], ["Ga", 0.0025, 0.2583, 0.338], ["In", 0.2586, 0.0087, 0.3341], ["Ga", 0.0047, 0.7546, 0.3375], ["In", 0.257, 0.5029, 0.339], ["Ga", 0.4976, 0.2489, 0.3374], ["In", 0.7576, 0.007, 0.3368], ["Ga", 0.5062, 0.7561, 0.3358], ["In", 0.7507, 0.4977, 0.3373], ["As", 0.1151, 0.125, 0.2946], ["As", 0.385, 0.375, 0.2946], ["As", 0.1151, 0.625, 0.2946], ["As", 0.385, 0.875, 0.2946], ["As", 0.6151, 0.125, 0.2946], ["As", 0.885, 0.375, 0.2946], ["As", 0.6151, 0.625, 0.2946], ["As", 0.885, 0.875, 0.2946], ["Ga", 0.0, 0.0, 0.2525], ["In", 0.25, 0.25, 0.2525], ["Ga", 0.0, 0.5, 0.2525], ["In", 0.25, 0.75, 0.2525], ["Ga", 0.5, 0.0, 0.2525], ["In", 0.75, 0.25, 0.2525], ["Ga", 0.5, 0.5, 0.2525], ["In", 0.75, 0.75, 0.2525], ["As", 0.1151, 0.375, 0.2104], ["As", 0.385, 0.125, 0.2104], ["As", 0.1151, 0.875, 0.2104], ["As", 0.385, 0.625, 0.2104], ["As", 0.6151, 0.375, 0.2104], ["As", 0.885, 0.125, 0.2104], ["As", 0.6151, 0.875, 0.2104], ["As", 0.885, 0.625, 0.2104], ["Ga", 0.0, 0.25, 0.1683], ["In", 0.25, 0.0, 0.1683], ["Ga", 0.0, 0.75, 0.1683], ["In", 0.25, 0.5, 0.1683], ["Ga", 0.5, 0.25, 0.1683], ["In", 0.75, 0.0, 0.1683], ["Ga", 0.5, 0.75, 0.1683], ["In", 0.75, 0.5, 0.1683], ["As", 0.1151, 0.125, 0.1262], ["As", 0.385, 0.375, 0.1262], ["As", 0.1151, 0.625, 0.1262], ["As", 0.385, 0.875, 0.1262], ["As", 0.6151, 0.125, 0.1262], ["As", 0.885, 0.375, 0.1262], ["As", 0.6151, 0.625, 0.1262], ["As", 0.885, 0.875, 0.1262], ["Ga", 0.0035, 0.9975, 0.0878], ["In", 0.2588, 0.2451, 0.0814], ["Ga", 0.9982, 0.4998, 0.086], ["In", 0.2563, 0.747, 0.0839], ["Ga", 0.4889, 0.0084, 0.0828], ["In", 0.7447, 0.2557, 0.0843], ["Ga", 0.4917, 0.4959, 0.0829], ["In", 0.7476, 0.751, 0.084], ["As", 0.1346, 0.4059, 0.0455], ["As", 0.3955, 0.127, 0.0359], ["As", 0.1177, 0.8842, 0.0442], ["As", 0.3835, 0.6186, 0.0378], ["As", 0.6102, 0.3735, 0.0396], ["As", 0.8915, 0.1256, 0.0466], ["As", 0.6147, 0.8841, 0.0405], ["As", 0.8621, 0.6041, 0.0413], ["Ga", 0.0268, 0.2571, 0.0179], ["In", 0.2456, 0.0116, 0.997], ["Ga", 0.0005, 0.736, 0.0199], ["In", 0.207, 0.5707, 0.9881], ["Ga", 0.5859, 0.2926, 0.9729], ["In", 0.7645, 0.0034, 0.002], ["Ga", 0.5238, 0.7369, 0.0011], ["In", 0.711, 0.506, 0.9883], ["O", 0.6804, 0.3758, 0.7788], ["Si", 0.0421, 0.7528, 0.7655], ["O", 0.7712, 0.5577, 0.8087], ["O", 0.0438, 0.213, 0.846], ["O", 0.8836, 0.0957, 0.5723], ["O", 0.3369, 0.4081, 0.9442], ["O", 0.9529, 0.5314, 0.6002], ["Al", 0.6161, 0.7758, 0.851], ["O", 0.2766, 0.4207, 0.6314], ["O", 0.026, 0.2921, 0.7167], ["Si", 0.0521, 0.1291, 0.4939], ["O", 0.7676, 0.1331, 0.6314], ["Si", 0.5103, 0.1001, 0.9069], ["Si", 0.8224, 0.5686, 0.6055], ["O", 0.8986, 0.9651, 0.8099], ["Si", 0.4539, 0.4522, 0.9232], ["Al", 0.4928, 0.8018, 0.4763], ["O", 0.4688, 0.3745, 0.8865], ["Si", 0.4673, 0.6394, 0.7933], ["Si", 0.3965, 0.6031, 0.5126], ["O", 0.4782, 0.2347, 0.6644], ["O", 0.774, 0.5477, 0.6509], ["Si", 0.1776, 0.1223, 0.5756], ["Si", 0.2635, 0.1746, 0.7173], ["O", 0.8294, 0.1637, 0.8358], ["Si", 0.2539, 0.7445, 0.8195], ["O", 0.514, 0.7189, 0.7587], ["O", 0.1317, 0.6971, 0.6567], ["O", 0.1408, 0.0181, 0.873], ["O", 0.0272, 0.0794, 0.931], ["O", 0.0885, 0.6776, 0.7306], ["Al", 0.2216, 0.6953, 0.6166], ["O", 0.4934, 0.852, 0.5246], ["O", 0.5592, 0.034, 0.6725], ["O", 0.5349, 0.917, 0.847], ["O", 0.7857, 0.1018, 0.945], ["Si", 0.9963, 0.9968, 0.7786], ["O", 0.4119, 0.8866, 0.443], ["O", 0.0759, 0.3274, 0.6435], ["O", 0.3603, 0.0424, 0.6408], ["Si", 0.9675, 0.0047, 0.5917], ["O", 0.0016, 0.9042, 0.563], ["O", 0.2624, 0.1728, 0.8336], ["O", 0.3335, 0.665, 0.7927], ["Si", 0.1785, 0.5992, 0.8909], ["Si", 0.7558, 0.4227, 0.8157], ["O", 0.4781, 0.2828, 0.4851], ["Si", 0.3331, 0.5175, 0.6588], ["O", 0.4696, 0.9269, 0.5868], ["O", 0.7407, 0.3271, 0.9637], ["Si", 0.7459, 0.3798, 0.551], ["Si", 0.0187, 0.1542, 0.7162], ["O", 0.3525, 0.6713, 0.5496], ["O", 0.6243, 0.5295, 0.4534], ["Al", 0.551, 0.3097, 0.8531], ["O", 0.6321, 0.6666, 0.6933], ["O", 0.6035, 0.0042, 0.9183], ["Si", 0.6386, 0.5398, 0.4993], ["Si", 0.0075, 0.7673, 0.4548], ["Si", 0.3463, 0.9633, 0.6045], ["O", 0.0177, 0.8843, 0.7532], ["Si", 0.5626, 0.1738, 0.4833], ["Al", 0.5537, 0.9816, 0.5467], ["Si", 0.9156, 0.2608, 0.8506], ["O", 0.0695, 0.6903, 0.9766], ["Al", 0.3612, 0.195, 0.7978], ["O", 0.3885, 0.419, 0.4347], ["O", 0.0321, 0.5066, 0.6881], ["O", 0.0829, 0.0661, 0.6044], ["Al", 0.3884, 0.9112, 0.8677], ["Si", 0.6536, 0.9419, 0.682], ["O", 0.8505, 0.7355, 0.6803], ["O", 0.5612, 0.1509, 0.8633], ["O", 0.126, 0.4468, 0.9582], ["Si", 0.4438, 0.1027, 0.6723], ["O", 0.2556, 0.2916, 0.4771], ["O", 0.2135, 0.9617, 0.943], ["Al", 0.9992, 0.7209, 0.9309], ["O", 0.7887, 0.5134, 0.7162], ["O", 0.6474, 0.4194, 0.5211], ["O", 0.8935, 0.6923, 0.4657], ["O", 0.9287, 0.6991, 0.7846], ["Si", 0.5432, 0.3839, 0.7735], ["Si", 0.7688, 0.432, 0.6788], ["O", 0.2344, 0.6652, 0.8566], ["O", 0.8544, 0.6911, 0.9396], ["O", 0.1065, 0.0432, 0.8008], ["O", 0.2905, 0.2368, 0.7567], ["O", 0.4573, 0.0801, 0.7998], ["O", 0.4117, 0.7574, 0.9671], ["Si", 0.7391, 0.9957, 0.9187], ["O", 0.567, 0.1105, 0.4401], ["O", 0.1305, 0.131, 0.5325], ["O", 0.6823, 0.0309, 0.8104], ["O", 0.1691, 0.2591, 0.9216], ["O", 0.9708, 0.262, 0.9657], ["O", 0.2044, 0.4634, 0.8874], ["O", 0.253, 0.6492, 0.9295], ["O", 0.5328, 0.6079, 0.5175], ["O", 0.9495, 0.0992, 0.7514], ["Si", 0.8029, 0.0321, 0.8328], ["Si", 0.2077, 0.3913, 0.9269], ["O", 0.48, 0.3029, 0.807], ["Si", 0.1255, 0.6109, 0.6921], ["Si", 0.856, 0.6914, 0.5115], ["O", 0.6133, 0.8759, 0.7201], ["O", 0.8446, 0.8298, 0.5181], ["Si", 0.2098, 0.3044, 0.6377], ["O", 0.0574, 0.827, 0.4934], ["Al", 0.4092, 0.7975, 0.5635], ["Si", 0.0068, 0.3751, 0.6797], ["O", 0.0998, 0.6798, 0.4363], ["O", 0.38, 0.6909, 0.4754], ["O", 0.2486, 0.5448, 0.695], ["Si", 0.1047, 0.9715, 0.9151], ["Si", 0.5563, 0.042, 0.8269], ["O", 0.3041, 0.8663, 0.8306], ["O", 0.2239, 0.2311, 0.5986], ["O", 0.1397, 0.6414, 0.5803], ["Si", 0.7532, 0.1322, 0.5843], ["O", 0.7408, 0.4798, 0.584], ["O", 0.1401, 0.1654, 0.9911], ["Si", 0.37, 0.3652, 0.4771], ["O", 0.0055, 0.2516, 0.4863], ["O", 0.7728, 0.0057, 0.6933], ["O", 0.3967, 0.0389, 0.8942], ["O", 0.682, 0.8668, 0.6453], ["O", 0.8817, 0.3683, 0.8231], ["O", 0.8738, 0.3539, 0.6688], ["O", 0.2815, 0.033, 0.5717], ["O", 0.8858, 0.2828, 0.8948], ["O", 0.4508, 0.4615, 0.6744], ["O", 0.0765, 0.4579, 0.5386], ["O", 0.5171, 0.1959, 0.9393], ["O", 0.9568, 0.1184, 0.6762], ["O", 0.6565, 0.6851, 0.9717], ["Si", 0.7324, 0.7494, 0.9372], ["Si", 0.1409, 0.1144, 0.8391], ["Si", 0.3854, 0.7014, 0.926], ["O", 0.4553, 0.587, 0.9155], ["O", 0.3718, 0.0902, 0.7109], ["O", 0.9561, 0.6448, 0.5371], ["O", 0.7449, 0.6173, 0.5128], ["Si", 0.7686, 0.6375, 0.6955], ["O", 0.1117, 0.0881, 0.4518], ["Al", 0.8416, 0.2464, 0.9393], ["O", 0.6524, 0.3658, 0.676], ["Si", 0.7959, 0.6852, 0.7934], ["O", 0.6754, 0.3848, 0.8508], ["O", 0.1457, 0.1029, 0.7177], ["Si", 0.083, 0.1909, 0.9491], ["O", 0.6718, 0.0322, 0.5703], ["O", 0.3462, 0.6283, 0.633], ["O", 0.8981, 0.9491, 0.6302], ["O", 0.5201, 0.0829, 0.5139], ["O", 0.4953, 0.5093, 0.7808], ["O", 0.7156, 0.2574, 0.571], ["O", 0.9457, 0.8692, 0.4309], ["Si", 0.8461, 0.0593, 0.6595], ["O", 0.7409, 0.7045, 0.7492], ["O", 0.3575, 0.4737, 0.5065], ["O", 0.7909, 0.9823, 0.8767], ["O", 0.5523, 0.4391, 0.956], ["O", 0.762, 0.8884, 0.9489], ["O", 0.526, 0.674, 0.8326], ["O", 0.2962, 0.8315, 0.6017], ["Si", 0.964, 0.8998, 0.5184], ["O", 0.8072, 0.7042, 0.6012], ["O", 0.2548, 0.2503, 0.678], ["O", 0.4067, 0.7944, 0.8951], ["O", 0.9696, 0.4682, 0.4635], ["Si", 0.6159, 0.7446, 0.7313], ["Al", 0.9874, 0.3899, 0.5051], ["Si", 0.0396, 0.5643, 0.5641], ["O", 0.6656, 0.7588, 0.8981], ["O", 0.1337, 0.7586, 0.799], ["Si", 0.519, 0.3492, 0.6863], ["O", 0.6307, 0.7835, 0.4632], ["O", 0.8646, 0.3763, 0.5312], ["O", 0.049, 0.6249, 0.8982], ["O", 0.6949, 0.215, 0.4837], ["O", 0.7348, 0.7754, 0.8207], ["Al", 0.8126, 0.8047, 0.6372], ["O", 0.0268, 0.8602, 0.9169], ["O", 0.9591, 0.026, 0.5001], ["O", 0.5108, 0.3327, 0.7323]]}, "definitions": "The barrier for holes is the channel's valence edge less the insulator's, and that for electrons is the insulator's conduction edge less the channel's. By our own rule, the glass's valence edge passes over one filled level for every 20 anions, which in oxides usually puts it 0.2 to 0.7 eV under the highest, and with nitrogen can put it further. Its conduction edge passes over up to as many empty levels that are spread over fewer than ten atoms.", "run_times": ["r²SCAN and HSE06 on the channel's crystal in our DFT code (8 atoms): 279 s on 16 vCPUs (AMD EPYC).", "melt, quench and vibrations of the glass with PET-MAD, 6 runs (116 atoms): 2,184 to 2,346 s each on 4 vCPUs (AMD EPYC).", "r²SCAN relaxation of the glass in our DFT code, 6 runs (116 atoms): 107 to 225 s each on 16 vCPUs (AMD EPYC, Intel Xeon).", "levels of the glass in our DFT code, once with HSE06 and twice with dielectric-dependent PBE0, 6 runs (116 atoms): 189 to 423 s each on 16 vCPUs (AMD EPYC).", "melt and quench of the insulator on the channel with PET-MAD, 10 runs (274 atoms): 495 to 1,045 s each on 16 vCPUs (AMD EPYC, Intel Xeon).", "r²SCAN relaxation of the stack in our DFT code, 10 runs (274 atoms): 295 to 503 s each on 16 vCPUs (AMD EPYC, Intel Xeon)."]}